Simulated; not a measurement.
{"formula": "Ca2BiF", "space_group": "P2_1/c", "property": "point defect", "of": {"defect": "F on Bi's site"}, "method": {"name": "DD-RSH-CAM supercell at one k-point, with the atoms held where r²SCAN+rVV10 left them after a search in PBEsol, and corrected for its size", "program": "VASP 6.6.1, with our DFT code for the band gap and the permittivities, our DFT code for the step to the valence-band top, and pydefect 0.10.1 for the correction", "known_error": "This sort of defect wasn't checked systematically, but donors' levels deeper than 0.1 eV were 0.4 eV from measured ones on average, and anion vacancies' 0.2 eV. Any check of this hybrid's levels against measurement, here or in the notes, used r²SCAN's step from the supercell's highest filled level to the valence-band top. None was repeated with the hybrid's own step, which is used here. That step is calculated in our DFT code, and is taken to be the same in VASP."}, "notes": ["Charges from +2 to 0 were calculated, in a supercell of 48 atoms whose images lie 9.7 Å apart. There, at one mean-value k-point, away from Γ, VASP relaxed eleven defect structures with PBEsol, and then, with r²SCAN+rVV10, the best at each charge that the defect held. A relaxation stops, often at its first step in the second functional, once it is predicted to gain under 4 meV more in the first or 8 meV in the second, and that gain is counted. One that runs out of steps may have up to 50 meV left. The size correction (after Kumagai and Oba) uses a static permittivity of 13 to 29 by axis.", "Only the nearest neighbours are listed, so longer bonds may be left out.", "In our tests on seven alkali halides, DD-RSH-CAM's gap was within 0.45 eV of the measured one in five, and 0.8 and 1.3 eV too wide in the two fluorides. So this gap may be too wide, and levels may lie nearer one edge or both than is given.", "The remaining notes are on the crystal's structure and ground state.", "Without spin–orbit coupling, the gap in r²SCAN+rVV10 of a compound of Pb, Bi or Po can be far wider than the real one, as it is in PbTe and Bi₂Te₃.", "With spin–orbit coupling a gap in r²SCAN+rVV10 is usually too narrow, so it needn't be nearer the real one than the gap without."], "caution": "Some of these results are doubtful; see the notes after them.", "values": {"host_band_gap_eV": 1.75, "stable_charges": [2, 1, 0], "further_charges_may_be_stable": true, "transition_levels": [{"charges": "+2/+1", "above_valence_band_eV": 0.72, "below_conduction_band_eV": 1.03}, {"charges": "+1/0", "above_valence_band_eV": 1.28, "below_conduction_band_eV": 0.47}]}, "structure": {"cell": {"a": 9.001, "b": 6.67, "c": 7.064, "beta": 101.91}, "sites": [["Ca", "4e", 0.0428, 0.2398, 0.3807], ["Ca", "4e", 0.3574, 0.5064, 0.2185], ["Bi", "4e", 0.2821, 0.5113, 0.688], ["F", "4e", 0.0993, 0.0449, 0.6561]], "relaxed_in": "r²SCAN+rVV10", "starting_structure": "a calculated one from the Alexandria database"}, "ground_state": {"method": "r²SCAN+rVV10", "program": "our DFT code", "energy_above_hull_meV_per_atom": 18, "magnetic_order": "none"}, "notes_on_the_results": {"notes": ["VASP then ran DD-RSH-CAM on three of the defect's structures and on the perfect cell, with the atoms held. Those are the states that were stable in r²SCAN or might become so, and the hybrid hasn't tested any other charge. The valence-band top is the perfect cell's highest level, moved by DD-RSH-CAM's own step from its k-point to the true top, and the gap of 1.7 eV is DD-RSH-CAM's by our DFT code. These values leave out spin–orbit coupling, which narrows the ground state's gap by 0.42 eV. The step from the perfect cell's highest filled level to the valence-band top is 0.44 eV, by two DD-RSH-CAM runs in our DFT code on r²SCAN+rVV10's structures: the perfect supercell at its one k-point, and the crystal's own cell on a k-mesh. Having only one k-point shifts that level, usually downwards through the exact exchange, and counting the step from it cancels that error. DD-RSH-CAM's share of exact exchange falls from 100% at short range to 13% at long range, which is the inverse of the crystal's electronic permittivity, and is half way between at 0.4 Å.", "As the Fermi level rises through the gap, the defect's charge goes from +2 to +1, then 0. (+2/+1) lies 0.72 eV above the valence-band top and 1.03 eV below the conduction-band bottom. (+1/0) lies 1.28 eV above the valence-band top and 0.47 eV below the conduction-band bottom. No negative state was found to be stable in the gap.", "Counting from the valence-band top, the study from r²SCAN+rVV10's energies, in HSE06's gap of 1.6 eV, has (+2/+1) at 0.56 eV; (+1/0) at 1.22 eV. That puts (+2/+1) 1.00 eV and (+1/0) 0.34 eV below HSE06's conduction-band bottom.", "At a charge of +2, it has 3 Ca at 2.28 to 2.32 Å and 3 F at 2.69 to 3.31 Å, where Bi had 8 Ca at 3.18 to 3.67 Å and 3 F at 3.50 to 3.82 Å (of which 5 Ca are now 4.14 to 4.81 Å away), and lies 1.5 Å off the site. At a charge of +1, with one unpaired electron and 49% of the atoms' spin on three Ca, two Bi and one F, it has 3 Ca at 2.23 to 2.28 Å and 3 F at 2.64 to 3.29 Å, where Bi had 8 Ca at 3.18 to 3.67 Å and 3 F at 3.50 to 3.82 Å (of which 5 Ca are now 4.14 to 4.83 Å away), and lies 1.7 Å off the site. At a charge of 0, it has 3 Ca at 2.19 to 2.25 Å and 3 F at 2.61 to 3.27 Å, where Bi had 8 Ca at 3.18 to 3.67 Å and 3 F at 3.50 to 3.82 Å (of which 5 Ca are now 4.11 to 4.85 Å away), and lies 1.8 Å off the site.", "No run was made at a negative charge, since the search stops where PBEsol shows no level of the defect's own for more electrons, so such a state isn't ruled out."]}, "run_times": {"this_property": ["Our DFT code, r²SCAN DFPT permittivity and Born charges with their ground state (16 atoms, 60 k-points, further k-points of its own for the field's response): 2.4 min on 16 vCPUs (AMD EPYC).", "Our DFT code, RPA@r²SCAN dielectric matrix at one q-point with its ground state (16 atoms, 2 k-points, 1,731 empty bands, 150 eV screening cutoff): 55 s on 16 vCPUs (AMD EPYC).", "Our DFT code, DD-RSH-CAM single point (16 atoms, 40 k-points): 1.9 min on 32 vCPUs (AMD EPYC).", "Our DFT code, DD-RSH-CAM's screened stand-in single point with band energies (16 atoms, 40 k-points, bands at 2 k-points): 3.5 min on 32 vCPUs (Intel Xeon).", "Our DFT code, r²SCAN single point (16 atoms, 24 k-points): 14 s on 4 vCPUs (AMD EPYC).", "Our DFT code, r²SCAN single point (16 atoms, 90 k-points): 11 s on 16 vCPUs (AMD EPYC).", "Our DFT code, r²SCAN single point with band energies (16 atoms, 24 k-points, bands at 74 k-points): 17 s on 16 vCPUs (AMD EPYC).", "Our DFT code, r²SCAN single point with band energies, 3 runs (16 atoms): from 17 s (24 k-points, bands at 10 k-points) to 24 s (24 k-points, bands at 22 k-points) on 4 vCPUs (AMD EPYC), summing to 62 s.", "Our DFT code, HSE06 single point with band energies (16 atoms, 40 k-points, bands at 2 k-points): 2.1 min on 32 vCPUs (AMD EPYC).", "Our DFT code, r²SCAN DFPT Γ-point phonons, permittivity and Born charges with their ground state (16 atoms, 36 k-points, 100-point k-mesh for the density and further k-points of its own for the field's response): 2.0 min on 16 vCPUs (AMD EPYC).", "pydefect, finite-size charge corrections, 10 runs: 2 to 3 s each on 4 vCPUs (AMD EPYC), summing to 23 s.", "Our DFT code, DD-RSH-CAM single point of the perfect supercell for the step to the valence-band top (48 atoms, 1 k-point): 40 s on 16 vCPUs (Intel Xeon).", "Our DFT code, DD-RSH-CAM single point with band edges for the step to the valence-band top (16 atoms, 48 k-points): 1.8 min on 16 vCPUs (Intel Xeon).", "Its runs, timed or not, include those on the perfect crystal, and the semilocal search for the defect's structures."]}}